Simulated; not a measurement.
{"formula": "KPb2P5O15", "space_group": "Pc", "property": "band gap under pressure", "method": {"name": "r²SCAN, from cells of slightly less and more volume with the shape and atoms relaxed, at 0 K", "program": "dft", "known_error": "In our tests of r²SCAN on nine mostly stiff crystals without moments, the gap's dE/d ln V was on average 1.0 eV from the measured one and its dE/dP 7 meV per GPa, though a soft crystal's error per GPa can be many times that."}, "notes": ["The slopes leave out spin–orbit coupling, which can change them.", "The remaining notes are on the crystal's structure and ground state.", "The gap in r²SCAN is typically 20 to 30% too narrow, by our tests.", "With spin–orbit coupling a gap in r²SCAN is usually too narrow, so it needn't be nearer the real one than the gap without."], "caution": "Some of these results are doubtful; see the notes after them.", "structure": {"cell": {"a": 8.519, "b": 7.152, "c": 13.515, "beta": 128.43}, "sites": [["K", "2a", 0.0022, 0.1399, 0.0012], ["Pb", "2a", 0.1754, 0.329, 0.361], ["Pb", "2a", 0.5906, 0.3543, 0.281], ["P", "2a", 0.0934, 0.406, 0.5957], ["P", "2a", 0.3872, 0.1459, 0.9818], ["P", "2a", 0.4222, 0.1563, 0.7801], ["P", "2a", 0.7578, 0.3585, 0.6105], ["P", "2a", 0.8073, 0.0363, 0.189], ["O", "2a", 0.1965, 0.4365, 0.1887], ["O", "2a", 0.2428, 0.2344, 0.6396], ["O", "2a", 0.2693, 0.0217, 0.4654], ["O", "2a", 0.3279, 0.214, 0.8501], ["O", "2a", 0.3745, 0.31, 0.0454], ["O", "2a", 0.4227, 0.0506, 0.2692], ["O", "2a", 0.5637, 0.3464, 0.4803], ["O", "2a", 0.6045, 0.27, 0.8331], ["O", "2a", 0.6149, 0.0889, 0.0503], ["O", "2a", 0.7857, 0.1843, 0.695], ["O", "2a", 0.8016, 0.1138, 0.2895], ["O", "2a", 0.8111, 0.4721, 0.1893], ["O", "2a", 0.9301, 0.3077, 0.5997], ["O", "2a", 0.9828, 0.0863, 0.1949], ["O", "2a", 0.9981, 0.4475, 0.461]], "relaxed_in": "r²SCAN", "starting_structure": "a measured one from the Crystallography Open Database"}, "values": {"gap_slope_with_pressure_meV_per_GPa": null, "gap_slope_with_log_volume_eV": null, "least_direct_gap_slope_with_log_volume_eV": null, "hydrostatic_bulk_modulus_GPa": 38.8}, "ground_state": {"method": "r²SCAN", "program": "dft", "energy_above_hull_meV_per_atom": 10, "band_gap_eV": 4.89, "band_gap_with_spin_orbit_eV": 4.41, "magnetic_order": "none"}, "notes_on_the_results": {"notes": ["With 2% less and more volume (steps of 0.02 in ln V), and the shape and atoms relaxed, the pressure changes by +0.87 and −0.68 GPa, which is a bulk modulus of 38.8 GPa. Each 1% of volume changes a by 0.23%, b by 0.32% and c by 0.37%, and the angles too.", "The r²SCAN gap changes by −2 meV when squeezed and by +19 meV when stretched. Those make no single slope. The squeezed side alone gives a dE/d ln V of 0.09 eV and the stretched side 0.94, and neither counts as a result.", "The least direct gap changes by +4 meV when squeezed and by +19 meV when stretched. Those make no single slope. The squeezed side alone gives a dE/d ln V of −0.22 eV and the stretched side 0.94, and neither counts as a result.", "Its elastic constants didn't settle whether the structure is mechanically stable, and these results are for it with its symmetry kept.", "The remaining notes are on the crystal's structure and ground state.", "The ground state's band edges weren't searched for again with spin–orbit coupling, so its gap with that may be too wide."]}, "run_times": {"this_property": ["r²SCAN relaxation in a fixed cell, 9 runs (46 atoms, 72 k-points): from 2.5 min to 8.0 min (both of those: 8 steps) on 16 vCPUs (Intel Xeon), summing to 36 min.", "r²SCAN single point with band energies, 3 runs (46 atoms, 18 k-points): from 26 s (bands at 38 k-points) to 50 s (bands at 39 k-points) on 16 vCPUs (Intel Xeon), summing to 2.0 min.", "Together these used 10 vCPU-hours."]}}